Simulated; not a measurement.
{"formula": "Ge3N4", "space_group": "Fd-3m", "property": "an insulator's quasiparticle gap, as photoemission measures it", "method": {"name": "G₀W₀, starting from the crystal as relaxed in r²SCAN", "program": "dft", "settings": {"start": "r²SCAN"}, "as_run": ["G₀W₀ from r²SCAN, by the DFT code, on the structure that r²SCAN relaxed in the DFT code, with the screening's full dependence on frequency and without spin–orbit coupling or phonons."], "by_quantity": ["band gap, least direct gap: G₀W₀ from r²SCAN"], "in_general": "One step of many-body perturbation theory corrects a starting functional's band edges for screened exchange and correlation. Excitons, phonons and spin–orbit coupling, which usually lower absorption edges, are left out. Started from r²SCAN it averaged 0.1 eV above 24 simple solids' measured gaps, and started from HSE06 0.3, scattering by 0.2. From r²SCAN, shallow filled d levels left gaps too narrow, by 1.4 eV in CuCl and 0.5 in ZnO, probably partly because our basis is incomplete. The DFT code calculates the quasiparticle levels. Our own scripts extrapolate them in plane waves and k-points, interpolate the corrections onto the crystal's denser bands, and for heavy atoms may estimate spin–orbit coupling from its effect in r²SCAN."}, "notes": ["G₀W₀ from r²SCAN, by the DFT code, on the structure that r²SCAN relaxed in the DFT code, with the screening's full dependence on frequency and without spin–orbit coupling or phonons."], "values": {"band_gap_by_G₀W₀_from_r²SCAN_in_eV": 3.6, "least_direct_gap_by_G₀W₀_from_r²SCAN_in_eV": 3.66, "excess_of_the_least_direct_gap_over_the_band_gap_by_G₀W₀_from_r²SCAN_in_eV": 0.07}, "structure": {"origin_choice": 2, "cell": {"a": 8.215}, "sites": [["Ge", "8a", 0.125, 0.125, 0.125], ["Ge", "16d", 0.5, 0.5, 0.5], ["N", "32e", 0.2581, 0.2581, 0.2581]], "relaxed_in": "r²SCAN", "starting_structure": "a calculated one from the Materials Project"}, "notes_on_the_results": {"notes": ["Band gap by G₀W₀: 3.60 eV, indirect, from a point near k = (0.5, 0.5, 0) to Γ. The least direct gap is 3.66 eV, at Γ. Here k is in the reciprocal axes of the conventional cell.", "In r²SCAN, G₀W₀'s two edge states lie 2.69 eV apart. With bare exact exchange in place of r²SCAN's exchange and correlation they would lie 10.2 eV apart, so screening takes back 6.6 eV. The quasiparticles' weights Z are 0.79 at the top and 0.83 at the bottom.", "Convergence: 64 k-points, with the screening and the empty bands cut off at 100 eV, give an unconverged 3.29 eV. Extrapolating the mesh, from 16 and 64 points, changes that by +0.01 eV. Extrapolating the basis, by runs with harder PAW files and cutoffs of up to 260 eV on a coarser mesh, and by a remainder that is fitted to higher cutoffs in small cells, changes it by +0.29 eV. The numerical error is about ±0.07 eV, mostly from the basis.", "Spin–orbit coupling narrows r²SCAN's gap by 0.02 eV."], "on_the_method": {"caveats": ["The numerical error is about ±0.07 eV, mostly from the basis."], "uncertainty_of_the_calculation": {"band gap": "0.07 eV"}}}, "run_times": {"this_calculation": ["G₀W₀@r²SCAN quasiparticle energies with their ground state, 6 runs (14 atoms): from 31 s (4 k-points, 377 bands, 100 eV screening cutoff) to 5.9 min (4×4×4 k-mesh, 377 bands, 100 eV screening cutoff) on 4 vCPUs (AMD EPYC), summing to 16 min.", "r²SCAN single point with band energies, 2 runs (14 atoms, 4×4×4 k-mesh): 4 s (bands at 2 k-points) and 5 s (bands at 4 k-points) on 4 vCPUs (AMD EPYC).", "r²SCAN+SOC single point with band energies (14 atoms, 4×4×4 k-mesh, with a search for the band edges over many further k-points): 38 s on 16 vCPUs (AMD EPYC).", "Together these used 75 vCPU-minutes."]}}